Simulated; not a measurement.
{"formula": "Sn2VF6", "space_group": "C2/m", "property": "electric field gradients and quadrupole couplings", "method": {"name": "r²SCAN+U+rVV10 (U = 1 eV on V)", "program": "dft", "known_error": "In our tests on 74 crystals, none a known magnet or with a U, 83 quadrupole couplings lay typically 10% from the measured ones, but small ones can be far off, and in four salts with nearly degenerate d orbitals Fe's Mössbauer splittings were mostly 1.6 to 3 times too large."}, "notes": ["The gradients are for atoms at rest. Vzz is the tensor's principal value of largest size. A coupling is the size of eQVzz/h, for the isotope's tabulated quadrupole moment Q (Stone, IAEA, INDC(NDS)-0833, 2021). A site's number counts its element's sites in the structure's order.", "Spin–orbit coupling is left out, which can move the gradients at and beside Sn. In our tests it moved some heavy elements' by next to nothing, and Bi's in Bi₂Se₃ by over half.", "The gradients are those of the magnetic state, whose order, uneven filling of the orbitals or slight distortion can give a site a gradient or an asymmetry that the structure's symmetry forbids. Where it makes a site's atoms differ, the largest is given. An NQR line leaves out the hyperfine field of that order, which would split it.", "The remaining notes are on the crystal's structure and ground state.", "In our tests on five chlorides and bromides, the gap in r²SCAN with a U was up to 1.5 eV too narrow. We have tested no fluoride, whose gap may be several eV too narrow.", "r²SCAN+U+rVV10 can choose the wrong magnetic order, or give one to a crystal that really has none."], "caution": "The crystal's structure or ground state is in some doubt; see the notes after the results.", "values": {"sites": {"Sn": {"Vzz_1e21_V_per_m2": -16.6, "asymmetry": 0.35}, "V": {"Vzz_1e21_V_per_m2": 2.27, "asymmetry": 0.25, "Vzz_axis": "at 81° to its shortest bond (to F)", "isotope": "51V", "quadrupole_coupling_size_MHz": 2.85, "highest_NQR_line_MHz": 0.607}, "F1": {"Vzz_1e21_V_per_m2": -6.39, "asymmetry": 0.14}, "F2": {"Vzz_1e21_V_per_m2": 5.89, "asymmetry": 0.46}, "F3": {"Vzz_1e21_V_per_m2": 4.62, "asymmetry": 0.1}}}, "structure": {"cell": {"a": 9.569, "b": 3.455, "c": 8.131, "beta": 102.05}, "sites": [["Sn", "4i", 0.2104, 0, 0.6936], ["V", "2a", 0, 0, 0], ["F", "4i", 0.1334, 0, 0.2354], ["F", "4i", 0.3514, 0, 0.5163], ["F", "4i", 0.3787, 0, 0.0309]], "relaxed_in": "r²SCAN+U+rVV10 (U = 1 eV on V)", "starting_structure": "a calculated one from the Alexandria database"}, "ground_state": {"method": "r²SCAN+U+rVV10", "program": "dft", "energy_above_hull_meV_per_atom": 105, "magnetic_order": "antiferromagnetic", "kind_of_order_is_decided_in_this_method": false}, "notes_on_the_results": {"notes": ["By Löwdin's projections, V's d orbitals hold 3.45 electrons, and dxy + dx²−y² − (dxz + dyz)/2 − dz² is −0.18, with z along the axis of Vzz. These counts move charge from anions to cations, so they compare only between sites with like neighbours, and to about 0.03 electron. A positive imbalance makes Vzz more positive, but uneven p orbitals, which aren't counted, often outweigh it.", "The remaining notes are on the crystal's structure and ground state.", "The magnetic order is undecided, since the lowest states are too close to rank with confidence.", "The gap depends on the order: in r²SCAN+U+rVV10 and on the same k-points, another state, with a net moment of 3.0 μB per formula unit, has a gap that is 0.12 eV narrower."]}, "run_times": {"this_property": ["r²SCAN+U+rVV10 single point with electric field gradients (18 atoms, 200 k-points, spin-polarised): 33 s on 16 vCPUs (AMD EPYC).", "r²SCAN+U+rVV10 single point (18 atoms, 200 k-points, spin-polarised): 34 s on 16 vCPUs (AMD EPYC).", "Together these used 18 vCPU-minutes."]}}